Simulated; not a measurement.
{"step": "TiCl4* + SiI3* → TiCl3* + SiClI3*", "face": "TiSi(210)", "about": "Part of a network of reactions for the thermal atomic layer deposition of TiSi on itself. The slab was cut from the crystal at rev-vdW-DF2's lattice (a = 6.520, b = 3.632, c = 4.994 Å), and is 8.2 Å thick, with its lowest 56% of atoms held and Si outermost. In rev-vdW-DF2 it had the lowest surface energy of 38 endings of 9 low-index faces that aren't polar, each in its smallest cell, at chemical potentials midway between those of the film's equilibria with its two neighbouring solids. In rev-vdW-DF2's tests of this slab with Cl, CO and an adatom, a finer k-mesh than the energies' moved an energy of adsorption by up to 0.005 eV (0.3%), a wider cell (where the site was the same) by 0.006 eV (0.4%), and more held layers by 0.03 eV (1.6%), where the percentages are of those energies' mean size.", "method": "Plane-wave PAW DFT in our DFT code. rev-vdW-DF2 made the structures and vibrations, from starts that learned potentials proposed, and r²SCAN+rVV10, optB88-vdW and RPBE are single points on those structures. optB88-vdW is close kin to rev-vdW-DF2, so their agreement shows little, and RPBE has no dispersion, so it binds large fragments too weakly. A star marks what is adsorbed. Each fragment is alone in its cell on a clean face, where a film that grows is crowded and rough. Energies are electronic, with no zero-point energy unless they say so. The slab is Ti32Si32, with its lowest 36 atoms held, in a cell of 0.97 nm² by 25 Å, with a dipole correction. Its k-mesh is 2×2 shifted for structures and 3×3 shifted for energies, which are extrapolated from a Gaussian smearing of 0.2 eV. Each energy had a search for lower electronic states. rev-vdW-DF2's also tested for a magnet, and the other methods have spin only where it found one. Wavenumbers are with the slab held still, so by the reduced mass the stretch of a bond to one of its atoms is too low, by up to about half where that atom is much the lighter. Reactants and products are each at their lowest found, and apart, from runs that aren't among those timed here. For a metal complex that any cycle doses, a whole silane, H2, O2, O3 and N2O, that is only among the forms in which it lands from the gas. Atoms count as bonded within 1.22 times the sum of their covalent radii plus 0.1 Å, and hollows of different stacking aren't told apart.", "search": "The learned potential PET-MAD began 18 scans and 40 guesses with the bonds half made, and refined the lowest, which it also tried at 24 other places. Another learned potential climbed from 32 copies of the lowest tops. DFT tried 1 of the lowest paths, and a lower one may exist. Moves between sites and conformers are taken to be faster than the step. One calculator jumped between all these structures, which is the likely cause of any warning on its trajectory's energy.", "known_errors": ["Against 15 barriers of small molecules on Ru, Rh, Ir and NiAl, derived from measurements (three are those of functionals that match molecular beams, one of them RPBE), the mean absolute error was 0.41 eV (46% of the mean size) in rev-vdW-DF2, 0.50 (55%) in r²SCAN+rVV10, 0.35 (39%) in optB88-vdW and 0.16 (18%) in RPBE. On average rev-vdW-DF2 put the 7 from the gas 0.56 eV (77%) too low, the 5 splittings on the surface 0.29 eV (31%) too low and the 3 recombinations 0.28 eV (22%) too high. In rev-vdW-DF2, 29 differences between them of over 0.2 eV (0.87 on average) were 58% off, and 86% had the right sign. So rev-vdW-DF2 missed our pass mark (0.2 eV and 25%, with differences under 50% off and 85% right in sign). RPBE met it. Trends between faces are barely tested. No measured case had a halogen, a precursor or a large ligand, or was on Mo or a silicide.", "In all 26 whole reactions that were checked against tabulated enthalpies (of metal halides, carbonyls and RuO₄), all four methods put the way from the gaseous precursor to the film too far uphill, by a mean 1.6 to 1.9 eV a molecule (47% to 57% of the mean size). Their spread doesn't show this error, and how it's shared among the steps is unknown.", "A random 162 steps were searched again on PET-MAD alone, about three times as hard and from another seed. In rev-vdW-DF2 its top was over 0.1 eV lower (about 14% of a typical barrier) in 24, and that much higher in 11. Only 10 of the lower ones were converged saddles that lead to the products, and those were at most 0.5 eV lower.", "As a test of the program alone, VASP made r²SCAN+rVV10 single points on the same structures for 1099 steps of smaller fragments without spin. Its barriers differed from our DFT code's by a mean 0.004 eV (0.6% of their mean size), and by at most 0.03."], "outcome": "On the lowest proposed path DFT couldn't converge this step's saddle, so the barrier is only an estimate, which may be too high or too low. The top is no stationary point: DFT relaxed it with its reacting coordinates held where PET-MAD's path was highest, and with springs on any other bond within the adsorbate that was about to part. ", "reaction_energy_eV": {"rev-vdW-DF2": 0.48, "r²SCAN+rVV10": 0.41, "optB88-vdW": 0.51, "RPBE": 0.22, "range": "0.29 eV, 72% of their mean size (0.10 eV without RPBE)", "signs": "agree"}, "in_rev-vdW-DF2": {"apart": {"TiCl4*": "Ti to 2 Si and 3 Ti; Cl to 1 Ti (×3)", "SiI3*": "I to 1 Ti (×3); Si to 1 Si", "TiCl3*": "Ti to 2 Si and 3 Ti; Cl to 1 Ti (×3)", "SiClI3*": "Si to 1 Si; I to 1 Ti (×3)"}, "at_the_top": {"bonds_to_the_slab_Å": {"Ti1–Si(s)": [2.48], "Ti1–Ti(s)": [3.13], "Cl3–Ti(s)": [2.38], "Cl4–Ti(s)": [2.46], "I6–Ti(s)": [2.89, 3.13], "I6–Si(s)": [2.96], "Si7–Si(s)": [2.46], "I9–Ti(s)": [2.74]}, "own_bonds_Å": {"Ti1–Cl2": 2.21, "Ti1–Cl4": 2.25, "Ti1–Cl5": 2.21, "Cl3–Si7": 2.43, "I6–Si7": 3.0, "Si7–I8": 2.54, "Si7–I9": 2.89}, "bader_charge_e": -1.12, "bader_charges_e": {"Ti1": 1.63, "Cl2": -0.58, "Cl3": -0.65, "Cl4": -0.61, "Cl5": -0.54, "I6": -0.36, "Si7": 0.77, "I8": -0.39, "I9": -0.39}, "work_function_eV": {"clean": 4.59, "with_it": 5.27}, "d_band_centre_of_the_bonded_atoms_when_clean_eV": 1.01, "largest_move_of_a_slab_atom_Å": 0.19, "wavenumbers_cm-1": "14 20 29 35 44 55 60 63 67 71 73 77 87 93 96 103 119 133 173 193 212 221 257 321 361 415 459"}}, "run_times": ["a search for a fragment's poses with the learned potential PET-MAD (69 atoms): 496 s on 16 vCPUs (AMD EPYC).", "a search for a step's saddles with the learned potential PET-MAD (73 atoms): 1,341 s on 16 vCPUs (AMD EPYC).", "rev-vdW-DF2 search for a saddle and its ends in our DFT code, with the learned potential PET-MAD choosing the steps (73 atoms): 675 s on 16 vCPUs (AMD EPYC).", "rev-vdW-DF2 relaxation of a slab in our DFT code (64 atoms): 52 s on 16 vCPUs (Intel Xeon).", "rev-vdW-DF2 single point on a slab in our DFT code, with a search for lower electronic states, 3 runs (64 to 73 atoms): 60 to 323 s each on 16 vCPUs (AMD EPYC, Intel Xeon).", "r²SCAN+rVV10 single point on a slab in our DFT code, with a search for lower electronic states, 2 runs (64 to 73 atoms): 92 to 346 s each on 16 vCPUs (AMD EPYC, Intel Xeon).", "optB88-vdW single point on a slab in our DFT code, with a search for lower electronic states, 2 runs (64 to 73 atoms): 39 to 72 s each on 16 vCPUs (Intel Xeon).", "RPBE single point on a slab in our DFT code, with a search for lower electronic states, 2 runs (64 to 73 atoms): 28 to 32 s each on 16 vCPUs (AMD EPYC, Intel Xeon).", "searches for saddles and their ends with a learned potential, and not DFT (73 atoms): 26 s on one shared H100.", "rev-vdW-DF2 force constants of an adsorbate by finite differences in our DFT code, 2 runs (73 atoms): 237 to 742 s each on 16 vCPUs (AMD EPYC)."]}